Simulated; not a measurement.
{"formula": "Sc4Ni2In5", "space_group": "P2/m", "property": "plasma frequency and Fermi velocity", "method": {"name": "r²SCAN", "program": "The DFT code and BoltzTraP2 26.3.1", "known_error": "In our tests on 28 metals, its plasma frequencies missed the measured ones by 13% in the median and were mostly too high, most of all in the magnets Fe and FeSn, at 1.7 and 2.6 times the measured."}, "notes": ["BoltzTraP2 interpolated the bands from 5090 irreducible k-points. The sums over the Fermi surface are at 300 K, without spin–orbit coupling. The plasma frequency is Drude's, unscreened. All electrons are taken to have one mean free path λ, which isn't calculated. Correlations that make electrons heavier are left out."], "structure": {"cell": {"a": 7.43, "b": 3.308, "c": 9.116, "beta": 94.74}, "sites": [["Sc", "2m", 0.2971, 0, 0.5623], ["Sc", "2m", 0.3144, 0, 0.1581], ["Ni", "2n", 0.4267, 0.5, 0.3681], ["In", "1b", 0, 0.5, 0], ["In", "2n", 0.0451, 0.5, 0.3343], ["In", "2n", 0.3455, 0.5, 0.8571]], "relaxed_in": "r²SCAN", "starting_structure": "a calculated one, made by putting other elements into a structure from the Materials Project or the Crystallography Open Database and relaxing it with the learned potential PET-OMat"}, "values": {"plasma_frequency_eV": 4.12, "rms_fermi_velocity_1e5_m_per_s": 4.84, "resistivity_times_mean_free_path_1e-16_ohm_m2": 15.6, "lowest_plasma_frequency_eV": 2.86, "highest_plasma_frequency_eV": 5.71, "resistivity_times_mean_free_path_along_best_axis_1e-16_ohm_m2": 8.51, "resistivity_times_mean_free_path_along_worst_axis_1e-16_ohm_m2": 28.3}, "ground_state": {"method": "r²SCAN", "program": "dft", "energy_above_hull_meV_per_atom": 10, "magnetic_order": "none"}, "notes_on_the_results": {"notes": ["The plasma frequency is 5.71 eV along b, 3.19 at 9° from the normal to the ab plane and 2.86 at 9° from a, with a root mean square of 4.12. On their own k-mesh, these sums have 0.56 states per eV and atom at the Fermi level.", "The resistivity times λ is 8.51 × 10⁻¹⁶ Ω m² along b, 25.7 at 16° from the normal to the ab plane and 28.3 at 16° from a, with a harmonic mean of 15.6."]}, "run_times": {"this_property": ["r²SCAN single point with band energies, 13 runs (11 atoms, 192 k-points): from 8 s (bands at 95 k-points) to 62 s (bands at 1,272 k-points) on 16 vCPUs, summing to 6.6 min.", "BoltzTraP2, band interpolation and Boltzmann transport, 4 runs (11 atoms, 8 bands): from 5 s (95 irreducible k-points) to 29 s (1,892 irreducible k-points) on 4 vCPUs (AMD EPYC), summing to 49 s.", "BoltzTraP2, band interpolation and Boltzmann transport (11 atoms, 8 bands, 5,090 irreducible k-points): 62 s on 32 vCPUs (Intel Xeon).", "Together these used 2.4 vCPU-hours."]}}